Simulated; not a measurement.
{"formula": "LuMoO4", "space_group": "C2/c", "property": "a calculation that gave no result", "of": {"calculation": "a search for hops corrected by DFT", "settings": {"ion": "Lu", "by": "interstitial", "directions": 1}}, "method": {"name": "a search for hops corrected by DFT, for the crystal as relaxed in r²SCAN+U (U = 2.7 eV on Mo)", "program": "UPET 0.3.1, and the DFT code"}, "notes": ["The remaining notes are on the crystal's structure and ground state.", "The gap in r²SCAN+U may be too narrow, but a U on Mo or W can also open a gap in a crystal that is really a metal.", "r²SCAN+U can choose the wrong magnetic order, or give one to a crystal that really has none.", "A U can give moments to a compound with one d electron that really has none, as it does the metal SrVO₃, and VO₂, whose ions really pair."], "caution": "Some of these results are doubtful; see the notes after them.", "structure": {"cell": {"a": 6.89, "b": 10.843, "c": 5.028, "beta": 131.41}, "sites": [["Lu", "4e", 0, 0.1317, 0.25], ["Mo", "4e", 0, 0.6018, 0.25], ["O", "8f", 0.1508, 0.2924, 0.6428], ["O", "8f", 0.2458, 0.4664, 0.2129]], "relaxed_in": "r²SCAN+U (U = 2.7 eV on Mo)", "starting_structure": "a calculated one from the Alexandria database"}, "ground_state": {"method": "r²SCAN+U", "program": "dft", "energy_above_hull_meV_per_atom": 0, "magnetic_order": "antiferromagnetic"}, "notes_on_the_results": {"notes": ["Those differ slightly, which adds to the error of any difference between the runs, and can by itself fail a check.", "No barrier is given for interstitial Lu, since DFT didn't settle the saddle in 10 steps from the learned potential's structure. The search ran in the learned potential PET-OMat, in a supercell of 96 atoms that repeats every 10.1 Å, with the crystal's lattice held. The interstitial is made by adding Lu³⁺, against a uniform background charge. A real interstitial may take a lower charge than that. As the potential relaxes it in this supercell, without DFT, the interstitial can rest in several forms. The lowest turned up only along one of the paths, and is at (0.50, 0.35, 0.25), with 6 O at 2.12 to 2.21 Å, 1 more O at 2.83 Å, 3 Mo at 2.90 to 3.02 Å and 3 Lu at 2.88 to 3.27 Å. Form A, which is 0.32 eV higher, is at (0.50, 0.33, 0.25), with 6 O at 2.08 to 2.25 Å, 3 Mo at 2.81 to 2.96 Å and 2 Lu at 2.88 to 2.91 Å. In r²SCAN+U, form A is the lowest, and the form that turned up along a path is 0.23 eV higher. Energies are counted from the interstitial's lowest form, and the potential's values, in the same supercell, are in brackets. Those values, all of the potential's other figures below and the lengths of the hops come from structures that the potential relaxed and DFT didn't. The potential's figures are counted from its own lowest form, which it puts 0.32 eV below the one that is lowest in r²SCAN+U. The hop calculated in r²SCAN+U is one in which 2 atoms move together, by 2.58 and 2.53 Å, with its saddle at 1.42 eV (1.57). DFT's steps broke off before they had settled the saddle at 1.42 eV, so that energy is only the last step's, and is no result. The potential's own energies, on structures that it relaxed and DFT didn't, give 1.57 eV in this supercell. Taken as they stand, DFT's give a path along c at 1.42 eV. That figure comes from a run that broke down, so it is no result. The potential's own figures are also in doubt, since the interstitial's forms shift against each other by 0.29 eV between supercells of 96 and 192 atoms. Within one search, any second potential only recalculates the energies, with no atom moved, and its figures aren't given here.", "The remaining notes are on the crystal's structure and ground state.", "A U works against bonds between atoms of Mo or W, and favours moments in their place. In this crystal, atoms of Mo or W have moments, and their polyhedra share edges or faces. Not all such neighbours really bond. But if these do, their moments, their couplings and the gap may be false, and a form with shorter bonds may be more stable. An oxide may also seem much more stable than it is: of 36 with such moments, the U lowered the energy above the hull in 28, and by over 100 meV per atom in 11."]}, "run_times": {"this_calculation": ["The learned potential PET-OMat, relaxations and nudged elastic bands for an interstitial's hops, then single points of the smaller cell in MACE-MPA-0 (97 atoms, at least 10 paths, minima and saddles relaxed again with 193 atoms): 4.5 h on 16 vCPUs (AMD EPYC).", "The learned potential PET-OMat, finite-difference Hessian to precondition DFT's steps, 3 runs (97 atoms): 82 to 84 s each on 4 vCPUs (AMD EPYC), summing to 4.2 min.", "r²SCAN+U single point, 2 runs (97 atoms, 1 k-point, spin-polarised, charged cell): 2.4 to 2.5 min each on 16 vCPUs (AMD EPYC).", "r²SCAN+U single point, 21 runs (97 atoms, 1 k-point, spin-polarised, charged cell): 20 s to 2.8 min each on 16 vCPUs (AMD EPYC), summing to 14 min.", "Together these used 77 vCPU-hours."]}}